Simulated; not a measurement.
{"formula": "TiTe5", "space_group": "Cm", "property": "band gap under pressure", "method": {"name": "r²SCAN+rVV10, from cells of slightly less and more volume with the shape and atoms relaxed, at 0 K", "program": "dft", "known_error": "In our tests of r²SCAN on nine mostly stiff crystals without moments, the gap's dE/d ln V was on average 1.0 eV from the measured one and its dE/dP 7 meV per GPa, though a soft crystal's error per GPa can be many times that."}, "notes": ["Its molecules, chains or layers are only weakly bound to one another, so the modulus, and any slope per GPa, is rough.", "The remaining notes are on the crystal's structure and ground state.", "With spin–orbit coupling a gap in r²SCAN+rVV10 is usually too narrow, so it needn't be nearer the real one than the gap without."], "caution": "Some of these results are doubtful; see the notes after them.", "structure": {"cell": {"a": 13.755, "b": 3.887, "c": 8.716, "beta": 127.55}, "sites": [["Ti", "2a", 0, 0, 0], ["Te", "2a", 0.0513, 0, 0.729], ["Te", "2a", 0.3631, 0, 0.6899], ["Te", "2a", 0.5093, 0, 0.2519], ["Te", "2a", 0.6895, 0, 0.1889], ["Te", "2a", 0.7535, 0, 0.9081]], "relaxed_in": "r²SCAN+rVV10", "starting_structure": "a calculated one from the Alexandria database"}, "values": {"gap_slope_with_pressure_meV_per_GPa": -80.5, "gap_slope_with_log_volume_eV": 1.71, "least_direct_gap_slope_with_log_volume_eV": 0.26, "hydrostatic_bulk_modulus_GPa": 21.3}, "ground_state": {"method": "r²SCAN+rVV10", "program": "dft", "energy_above_hull_meV_per_atom": 42, "band_gap_eV": 0.19, "band_gap_with_spin_orbit_eV": 0.0, "magnetic_order": "none"}, "notes_on_the_results": {"notes": ["With 1% less and more volume (steps of 0.01 in ln V), and the shape and atoms relaxed, the pressure changes by +0.22 and −0.20 GPa, which is a bulk modulus of 21.3 GPa. Each 1% of volume changes a by 0.31%, b by 0.10% and c by 0.55%, and the angles too.", "The r²SCAN+rVV10 gap changes by −17 meV when squeezed and by +17 meV when stretched, so dE/d ln V is 1.71 eV and dE/dP is −80.5 meV per GPa.", "The least direct gap changes by −4 meV when squeezed and by +1 meV when stretched, so its dE/d ln V is 0.26 eV and its dE/dP is −12.3 meV per GPa. The two sides differ, so that slope is rough.", "A slope of under 1 eV in the volume is within the method's error, so even its sign is unsure.", "Spin–orbit coupling closes the gap in r²SCAN+rVV10, so these values, which leave it out, may be far off.", "The remaining notes are on the crystal's structure and ground state.", "Another structure of this formula, one built by analogy with a form of HfTe₅, in space group Cmcm, lies 37 meV per atom below the crystal.", "In r²SCAN+rVV10, a gap as narrow as this crystal's is often half the real one, or less."]}, "run_times": {"this_property": ["r²SCAN+rVV10 relaxation in a fixed cell, 7 runs (6 atoms, 225 k-points): from 11 s (1 step) to 34 s (6 steps) on 16 vCPUs, summing to 2.5 min.", "r²SCAN+rVV10 single point with band energies, 3 runs (6 atoms, 135 k-points, bands at 186 k-points): 12 to 14 s each on 16 vCPUs (AMD EPYC), summing to 38 s.", "Together these used 51 vCPU-minutes."]}}